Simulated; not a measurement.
{"formula": "TaV2Al", "space_group": "P4/mmm", "property": "optical response and colour of a metal", "method": {"name": "r²SCAN", "program": "dft", "known_error": "In our tests on 21 metals, its reflectance near 633 nm missed the measured one by 4 percentage points in the median, but by 19 to 28 in copper, TiN and AuAl₂, and in an earlier test by 38 in VN."}, "notes": ["The spectrum is that of independent particles, without local fields or spin–orbit coupling. The free electrons' damping isn't calculated, but taken as 0.1 eV. The transitions between bands are smeared by 0.1 eV, and their lifetimes, which would smooth peaks and dips, are left out.", "A reflectance is a flat surface's at normal incidence, and the colour is that of its mirror reflection in daylight. They and ε are means over polarisations. The film is free-standing and has that mean ε, and the sunlight is AM1.5G. The sphere is far smaller than the wavelength, and a value for a range is a mean over photon energy. The dip is the lowest clear local minimum from 390 to 750 nm, and its place is only rough.", "These are the figures of the magnetic order that is given, and can change much with that order. The plasma energy and colour can be far off if the moments are false.", "The lowest plasmon is taken as the first energy at which ε₁ rises through zero with an ε₂ under 2, or under 5 if that zero is sharp. The strongest peak of energy loss can lie far higher. Over 8 eV ε₁ often grazes zero, so the plasmon can be many eV wide, and another zero could have counted. Its energy hasn't been tested against measurement.", "The remaining notes are on the crystal's structure and ground state.", "r²SCAN can give a metal moments that are too large, or that the real one lacks, and can choose the wrong order.", "r²SCAN's large moments on V made several metals' volumes over 5% too large in our tests."], "structure": {"cell": {"a": 4.351, "c": 3.27}, "sites": [["Ta", "1a", 0, 0, 0], ["V", "2e", 0, 0.5, 0.5], ["Al", "1c", 0.5, 0.5, 0]], "relaxed_in": "r²SCAN", "starting_structure": "a calculated one from the Alexandria database"}, "values": {"unscreened_plasma_energy_of_free_electrons_eV": 2.53, "least_unscreened_plasma_energy_over_polarisations_eV": 2.3, "polarisation_of_plasmon_and_onset": "along c", "lowest_plasmon_eV": 19.08, "interband_onset_eV": null, "reflectance_percent": {"450 nm": 48, "550 nm": 55, "633 nm": 54, "650 nm": 54}, "permittivity_at_633_nm": {"ε1": 10, "ε2": 27}, "dip_in_reflectance": {"wavelength_nm": 450, "reflectance_percent": 48}, "interband_ε2": {"0.5 eV": 16, "0.75 eV": 26, "1 eV": 30, "1.25 eV": 29, "1.5 eV": 26, "2 eV": 26, "3 eV": 20, "5 eV": 9.8}, "colour_CIELAB": {"L*": 78, "a*": -2, "b*": 4, "C*": 5}, "sunlight_absorbed_by_an_opaque_piece_percent": 46, "daylight_through_a_10_nm_film_percent": 18, "width_of_hyperbolic_range_eV": 0.0, "absorption_of_a_small_sphere_in_water_um2_per_um3": {"400 to 700 nm": 10, "700 to 1350 nm": 3.3}, "mean_interband_ε2_from_800_to_2500_nm": 27}, "ground_state": {"method": "r²SCAN", "program": "dft", "energy_above_hull_meV_per_atom": 69, "magnetic_order": "antiferromagnetic"}, "notes_on_the_results": {"notes": ["The free electrons' plasma energy is 2.53 eV (2.3 across c and 2.9 along c). The plasmon is given for light polarised along c, where the crystal conducts best. That polarisation's ε₁ first rises through zero at 0.40 eV, but with an ε₂ of 29 that is too damped to count as a plasmon. The lowest zero that is sharp, or has little loss, is the plasmon at 19.08 eV.", "Up to 8 eV, the mean ε₂ of the transitions between bands has a local peak of 30 at 1.0 eV. For light polarised along c, the ε₂ of the transitions between bands is already over 1 at 0.3 eV, the lowest energy that is looked at, so no onset is given. A clear window, in which it stays under 1 just above the plasmon, is looked for only where the plasmon lies under 5 eV.", "The absorption of a small sphere of it in water has no strong, clear peak between 0.5 and 5 eV, but rises to 55 μm² per μm³ by 5 eV. The sphere's plasmon needs ε₁ near −3.5 and a small ε₂.", "From 5.46 eV to 5.78 eV, ε₁ is negative for one polarisation and positive for another, and that is the widest of several such stretches. But to count as hyperbolic it has to be larger in size than ε₂ in both, and no such range is 0.05 eV wide. Within that stretch it comes nearest at 5.68 eV, where ε is −2.6 + 6.6i across c and 0.39 + 9.1i along c.", "The remaining notes are on the crystal's structure and ground state.", "The crystal lies 69 meV per atom above another structure of this formula, one built by analogy with a form of Mn₂TaAl, in space group Fm-3m."]}, "run_times": {"this_property": ["r²SCAN single point with independent-particle optics (8 atoms, 720 k-points, 180-point k-mesh for the optics, 111 bands, k·p interpolation between the k-points, spin-polarised): 2.0 min on 4 vCPUs (AMD EPYC)."]}}